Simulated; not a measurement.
{"formula": "CaY2Ni", "space_group": "P4/mmm", "property": "relaxed structure and formation energy", "method": {"name": "r²SCAN", "program": "dft", "known_error": "On magnetic metals in our tests, it missed measured formation enthalpies by 0.08 eV per atom and volumes by 2% on average. Its competing phases and elements may have used any of our builds. Put on one zero, their energies agreed within 0.13 meV per atom in nine of ten, but about one magnetic run in fifty ended in another state."}, "notes": ["A learned potential took the relaxation's first steps, and DFT finished it. No distortion of lower symmetry was looked for, except any that an order of spins or orbitals brings, so the crystal may be unstable against one.", "The hull is built from a list of measured and predicted phases of these elements, in the same method. Most of those were relaxed by a learned potential and then loosely by DFT, which in a few left the potential's cell as it was.", "In our tests the cohesive energies of 22 transition metals missed by 0.4 eV per atom on average, and a compound carries its elements' errors in proportion.", "The states at the Fermi level are averaged over about 0.1 eV.", "The formation energy is relative to fcc Ca, hcp Y (ferromagnetic in r²SCAN, unlike the real metal; the moments lower that metal by about 40 meV per Y atom) and ferromagnetic fcc Ni.", "Our list of phases has no other structure of this formula, so none was compared."], "caution": "Some of these results are doubtful; see the notes after them.", "structure": {"cell": {"a": 3.45, "c": 9.422}, "sites": [["Ca", "1a", 0, 0, 0], ["Y", "2h", 0.5, 0.5, 0.3308], ["Ni", "1b", 0, 0, 0.5]], "relaxed_in": "r²SCAN", "before_relaxation": {"source": "a calculated one from the Alexandria database", "space_group": "P4/mmm", "cell": {"a": 3.458, "c": 9.376}, "sites": [["Ca", "1a", 0, 0, 0], ["Y", "2h", 0.5, 0.5, 0.3279], ["Ni", "1b", 0, 0, 0.5]]}}, "values": {"formation_energy_eV_per_atom": -0.108, "energy_above_hull_meV_per_atom": 88, "cohesive_energy_eV_per_atom": 3.85, "band_gap_eV": 0.0, "states_at_fermi_level_per_eV_per_atom": 0.73, "unenhanced_sommerfeld_coefficient_mJ_per_K2_per_mol_of_atoms": 1.71, "density_g_per_cm3": 4.09, "volume_Å3_per_atom": 28.04, "magnetic_order": "antiferromagnetic", "kind_of_order_is_decided_in_this_method": true, "net_moment_μB_per_formula_unit": 0.0, "dimensions_of_bonding": 3, "is_polar": false, "nearest_neighbours_Å": {"Y–Ni": 2.91, "Ca–Ca": 3.45}, "neighbours": {"Ca": "4 Ca at 3.45 Å and 8 Y at 3.96 Å [distorted cuboctahedron]", "Y": "4 Ni at 2.91 Å, 5 Y (1 at 3.19 and 4 at 3.45 Å) and 4 Ca at 3.96 Å", "Ni": "8 Y at 2.91 Å [cube]"}, "shortest_distances_of_other_pairs_Å": {"Ni–Ni": 3.45}, "lowest_mixture_of_other_formulas": [{"formula": "Y3Ni", "space_group": "Pnma", "share_of_atoms": 0.5, "formation_energy_eV_per_atom": -0.206, "structure_is_from": "the Materials Project"}, {"formula": "YNi", "space_group": "Pnma", "share_of_atoms": 0.25, "formation_energy_eV_per_atom": -0.374, "structure_is_from": "the Materials Project"}, {"formula": "Ca", "share_of_atoms": 0.25}], "energy_above_that_mixture_meV_per_atom": 88}, "notes_on_the_results": {"notes": ["DFT often gives a metal weak moments that the real one lacks, so this one's may not be real."]}, "run_times": {"relaxation_and_ground_state": ["The learned potential PET-OMat, first guess at the structure, which DFT may not use (4 atoms): 8 s on 4 vCPUs (Intel Xeon).", "r²SCAN single point, 10 runs: from 8 s (4 atoms, 384 k-points, light settings) to 66 s (8 atoms, 192 k-points, spin-polarised, light settings) on 4 vCPUs (Intel Xeon), summing to 4.0 min.", "r²SCAN single point (8 atoms, 968 k-points, spin-polarised): 56 s on 16 vCPUs (Intel Xeon).", "r²SCAN relaxation, 2 runs (4 atoms, 324 k-points, spin-polarised, 5 steps): 26 to 36 s each on 4 vCPUs (Intel Xeon).", "r²SCAN relaxation, 2 runs (4 atoms): 8 s (1,936 k-points, 6 steps) and 10 s (1,960 k-points, 5 steps) on 16 vCPUs (AMD EPYC).", "r²SCAN single point with band energies (8 atoms, 968 k-points, bands at 120 k-points, spin-polarised): 48 s on 16 vCPUs (Intel Xeon).", "Together these used 53 vCPU-minutes."]}}